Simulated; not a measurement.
{"formula": "SnSbSe", "space_group": "R-3m", "property": "effective masses", "method": {"name": "r²SCAN+rVV10 without spin–orbit coupling or phonons, as the bare bands' conductivity masses, averaged over each edge's carriers at 300 K", "program": "The DFT code and BoltzTraP2 26.3.1"}, "notes": ["A carrier's mass is the harmonic mean over directions.", "The distance to the next band is the least at one k-point, among the states within 0.1 eV of the edge.", "Spin–orbit coupling on its heavy atoms can change the masses markedly.", "Coordinates of k are in the reciprocal axes of the conventional cell.", "The remaining notes are on the crystal's structure and ground state.", "The ground state's two gaps alone don't show whether spin–orbit coupling has inverted the bands."], "caution": "Some of these results are doubtful; see the notes after them.", "structure": {"cell": {"a": 4.16, "c": 35.794}, "sites": [["Sn", "6c", 0, 0, 0.0863], ["Sb", "6c", 0, 0, 0.3555], ["Se", "6c", 0, 0, 0.2092]], "relaxed_in": "r²SCAN+rVV10", "starting_structure": "a calculated one from the Alexandria database"}, "values": {"electron_mass_mₑ": 0.3, "electron_masses_by_direction_mₑ": {"in the ab plane": 0.24, "along c": 0.55}, "electron_density_of_states_mass_mₑ": 1.4, "effective_density_of_conduction_states_at_300_K_per_cm3": 4.2e+19, "conduction_bottom_at": "near k = (0, 0.46, 1.5)", "distance_to_the_next_conduction_band_eV": 0.41, "hole_mass_mₑ": 0.49, "hole_masses_by_direction_mₑ": {"in the ab plane": 0.45, "along c": 0.59}, "hole_density_of_states_mass_mₑ": 1.1, "effective_density_of_valence_states_at_300_K_per_cm3": 2.8e+19, "valence_top_at": "near k = (0.02, 0.02, 1.44)", "distance_to_the_next_valence_band_eV": 0.89}, "ground_state": {"method": "r²SCAN+rVV10", "program": "dft", "energy_above_hull_meV_per_atom": 57, "magnetic_order": "none"}, "notes_on_the_results": {"notes": ["HSE06 puts the conduction bottom at zone-boundary point k = (0, 0, 1.5), so the electrons' masses may differ from these.", "HSE06 puts the valence top at zone-boundary point k = (0, 0, 1.5), so the holes' masses may differ from these.", "Spin–orbit coupling may invert these bands, which would make these masses false.", "The remaining notes are on the crystal's structure and ground state.", "In r²SCAN+rVV10, a gap as narrow as this crystal's is often half the real one, or less."], "on_the_method": {"known_error": "Spin–orbit coupling takes much of this crystal's gap, so these masses can be far off, which our tests don't cover."}}, "run_times": {"this_property": ["r²SCAN+rVV10 single point with band energies, 2 runs (6 atoms, 128 k-points): 6 s (bands at 2 k-points) and 11 s (bands at 48 k-points) on 4 vCPUs (AMD EPYC).", "r²SCAN+rVV10 single point with band energies, 5 runs (6 atoms, 128 k-points): from 5 s (bands at 216 k-points) to 10 s (bands at 320 k-points) on 16 vCPUs (AMD EPYC), summing to 40 s.", "BoltzTraP2, band interpolation and Boltzmann transport (6 atoms, 3 bands, 710 irreducible k-points): 39 s on 4 vCPUs (AMD EPYC).", "Together these used 14 vCPU-minutes."]}}